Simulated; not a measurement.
{"formula": "Ta2AlC", "space_group": "P6_3/mmc", "property": "optical phonons", "units": {"highest phonon at Γ without LO–TO splitting": "cm⁻¹", "highest phonon at Γ with LO–TO splitting": "cm⁻¹"}, "notes": ["The starting structure is a calculated one from the Materials Project, with 8 atoms in the primitive cell.", "A method without structure_from relaxed the crystal itself. Its time sums all of its runs on this crystal, with any search of magnetic orders. A method with structure_from starts from that ground state, whose runs its time leaves out, and so does one with relaxed_again_from, which then relaxes the crystal by its own method. Runs on elements and free atoms, which many crystals share, are mostly left out too. Machines differ, so like runs' times can differ severalfold. K-points are counted before symmetry."], "calculated": {"learned potentials": [{"method": "PET-MAD, harmonic, on a structure that the potential relaxed and DFT didn't", "program": "the learned potential PET-MAD", "relaxed_again_from": "r²SCAN", "calculation": "harmonic phonons in a learned potential", "values": {"highest phonon at Γ without LO–TO splitting": 607}, "vCPU_hours": 0.034, "longest_run": "phonopy, phonon spectrum and thermal properties from given force constants (8 atoms): 2 s on 4 vCPUs (Intel Xeon)"}, {"method": "PET-OMAD, harmonic, on a structure that the potential relaxed and DFT didn't", "program": "the learned potential PET-OMAD", "relaxed_again_from": "r²SCAN", "calculation": "harmonic phonons in a learned potential", "values": {"highest phonon at Γ without LO–TO splitting": 688}, "vCPU_hours": 0.031, "longest_run": "phonopy, phonon spectrum and thermal properties from given force constants (8 atoms): 2 s on 4 vCPUs (Intel Xeon)"}, {"method": "PET-OMat, harmonic, on a structure that the potential relaxed and DFT didn't", "program": "the learned potential PET-OMat", "relaxed_again_from": "r²SCAN", "calculation": "harmonic phonons in a learned potential", "values": {"highest phonon at Γ without LO–TO splitting": 659}, "vCPU_hours": 0.031, "longest_run": "phonopy, phonon dispersion from given force constants (8 atoms): 2 s on 4 vCPUs (Intel Xeon)"}], "the local density approximation": [{"method": "LDA", "program": "our DFT code", "structure_from": "LDA", "calculation": "lattice dynamics at Γ", "qualified_as": {"highest phonon at Γ with LO–TO splitting": "the same as without the splitting, since it is a metal in LDA"}, "values": {"highest phonon at Γ without LO–TO splitting": 691, "highest phonon at Γ with LO–TO splitting": 691}, "vCPU_hours": 0.16, "longest_run": "Our DFT code, LDA DFPT Γ-point phonons with their ground state (8 atoms, 1,024 k-points): 37 s on 16 vCPUs (AMD EPYC)"}], "GGAs": [{"method": "AM05", "program": "VASP 6.6.1", "structure_from": "AM05", "calculation": "lattice dynamics at Γ", "qualified_as": {"highest phonon at Γ with LO–TO splitting": "the same as without the splitting, since it is a metal in AM05"}, "values": {"highest phonon at Γ without LO–TO splitting": 687, "highest phonon at Γ with LO–TO splitting": 687}}, {"method": "BLYP", "program": "our DFT code", "structure_from": "BLYP", "calculation": "lattice dynamics at Γ", "qualified_as": {"highest phonon at Γ with LO–TO splitting": "the same as without the splitting, since it is a metal in BLYP"}, "values": {"highest phonon at Γ without LO–TO splitting": 617, "highest phonon at Γ with LO–TO splitting": 617}, "vCPU_hours": 0.13, "longest_run": "Our DFT code, BLYP DFPT Γ-point phonons with their ground state (8 atoms, 1,024 k-points): 30 s on 16 vCPUs (AMD EPYC)"}, {"method": "PBE", "program": "our DFT code", "structure_from": "PBE", "calculation": "lattice dynamics at Γ", "qualified_as": {"highest phonon at Γ with LO–TO splitting": "the same as without the splitting, since it is a metal in PBE"}, "values": {"highest phonon at Γ without LO–TO splitting": 660, "highest phonon at Γ with LO–TO splitting": 660}, "vCPU_hours": 0.13, "longest_run": "Our DFT code, PBE DFPT Γ-point phonons with their ground state (8 atoms, 1,024 k-points): 29 s on 16 vCPUs (AMD EPYC)"}, {"method": "PBEsol", "program": "our DFT code", "structure_from": "PBEsol", "calculation": "lattice dynamics at Γ", "qualified_as": {"highest phonon at Γ with LO–TO splitting": "the same as without the splitting, since it is a metal in PBEsol"}, "values": {"highest phonon at Γ without LO–TO splitting": 682, "highest phonon at Γ with LO–TO splitting": 682}, "vCPU_hours": 0.25, "longest_run": "Our DFT code, PBEsol DFPT Γ-point phonons with their ground state (8 atoms, 1,024 k-points): 56 s on 16 vCPUs (Intel Xeon)"}, {"method": "PBEsol, harmonic, on the crystal relaxed again in that", "program": "our DFT code", "relaxed_again_from": "r²SCAN", "calculation": "harmonic phonons", "values": {"highest phonon at Γ without LO–TO splitting": 681}, "vCPU_hours": 6.9, "longest_run": "Our DFT code, PBEsol single point (32 atoms, 256 k-points): 2.7 min on 16 vCPUs (Intel Xeon)"}, {"method": "revPBE", "program": "our DFT code", "structure_from": "revPBE", "calculation": "lattice dynamics at Γ", "qualified_as": {"highest phonon at Γ with LO–TO splitting": "the same as without the splitting, since it is a metal in revPBE"}, "values": {"highest phonon at Γ without LO–TO splitting": 653, "highest phonon at Γ with LO–TO splitting": 653}, "vCPU_hours": 0.33, "longest_run": "Our DFT code, revPBE DFPT Γ-point phonons with their ground state (8 atoms, 1,024 k-points): 75 s on 16 vCPUs (Intel Xeon)"}, {"method": "RPBE", "program": "our DFT code", "structure_from": "RPBE", "calculation": "lattice dynamics at Γ", "qualified_as": {"highest phonon at Γ with LO–TO splitting": "the same as without the splitting, since it is a metal in RPBE"}, "values": {"highest phonon at Γ without LO–TO splitting": 650, "highest phonon at Γ with LO–TO splitting": 650}, "vCPU_hours": 0.12, "longest_run": "Our DFT code, RPBE DFPT Γ-point phonons with their ground state (8 atoms, 1,024 k-points): 28 s on 16 vCPUs (AMD EPYC)"}], "GGAs with dispersion forces": [{"method": "BEEF-vdW", "program": "VASP 6.6.1", "structure_from": "BEEF-vdW", "calculation": "lattice dynamics at Γ", "qualified_as": {"highest phonon at Γ with LO–TO splitting": "the same as without the splitting, since it is a metal in BEEF-vdW"}, "values": {"highest phonon at Γ without LO–TO splitting": 658, "highest phonon at Γ with LO–TO splitting": 658}}, {"method": "optB86b-vdW", "program": "VASP 6.6.1", "structure_from": "optB86b-vdW", "calculation": "lattice dynamics at Γ", "qualified_as": {"highest phonon at Γ with LO–TO splitting": "the same as without the splitting, since it is a metal in optB86b-vdW"}, "values": {"highest phonon at Γ without LO–TO splitting": 668, "highest phonon at Γ with LO–TO splitting": 668}}, {"method": "optB88-vdW", "program": "VASP 6.6.1", "structure_from": "optB88-vdW", "calculation": "lattice dynamics at Γ", "qualified_as": {"highest phonon at Γ with LO–TO splitting": "the same as without the splitting, since it is a metal in optB88-vdW"}, "values": {"highest phonon at Γ without LO–TO splitting": 652, "highest phonon at Γ with LO–TO splitting": 652}}, {"method": "PBE+D3", "program": "our DFT code", "structure_from": "PBE+D3", "calculation": "lattice dynamics at Γ", "qualified_as": {"highest phonon at Γ with LO–TO splitting": "the same as without the splitting, since it is a metal in PBE+D3"}, "values": {"highest phonon at Γ without LO–TO splitting": 677, "highest phonon at Γ with LO–TO splitting": 677}, "vCPU_hours": 0.12, "longest_run": "Our DFT code, PBE+D3 DFPT Γ-point phonons with their ground state (8 atoms, 1,024 k-points): 27 s on 16 vCPUs (AMD EPYC)"}, {"method": "rev-vdW-DF2", "program": "VASP 6.6.1", "structure_from": "rev-vdW-DF2", "calculation": "lattice dynamics at Γ", "qualified_as": {"highest phonon at Γ with LO–TO splitting": "the same as without the splitting, since it is a metal in rev-vdW-DF2"}, "values": {"highest phonon at Γ without LO–TO splitting": 666, "highest phonon at Γ with LO–TO splitting": 666}}, {"method": "revPBE+D3", "program": "our DFT code", "structure_from": "revPBE+D3", "calculation": "lattice dynamics at Γ", "qualified_as": {"highest phonon at Γ with LO–TO splitting": "the same as without the splitting, since it is a metal in revPBE+D3"}, "values": {"highest phonon at Γ without LO–TO splitting": 686, "highest phonon at Γ with LO–TO splitting": 686}, "vCPU_hours": 0.15, "longest_run": "Our DFT code, revPBE+D3 DFPT Γ-point phonons with their ground state (8 atoms, 1,024 k-points): 33 s on 16 vCPUs (AMD EPYC)"}, {"method": "rVV10", "program": "VASP 6.6.1", "structure_from": "rVV10", "calculation": "lattice dynamics at Γ", "qualified_as": {"highest phonon at Γ with LO–TO splitting": "the same as without the splitting, since it is a metal in rVV10"}, "values": {"highest phonon at Γ without LO–TO splitting": 641, "highest phonon at Γ with LO–TO splitting": 641}}, {"method": "vdW-DF-cx", "program": "VASP 6.6.1", "structure_from": "vdW-DF-cx", "calculation": "lattice dynamics at Γ", "qualified_as": {"highest phonon at Γ with LO–TO splitting": "the same as without the splitting, since it is a metal in vdW-DF-cx"}, "values": {"highest phonon at Γ without LO–TO splitting": 677, "highest phonon at Γ with LO–TO splitting": 677}}, {"method": "vdW-DF2", "program": "VASP 6.6.1", "structure_from": "vdW-DF2", "calculation": "lattice dynamics at Γ", "qualified_as": {"highest phonon at Γ with LO–TO splitting": "the same as without the splitting, since it is a metal in vdW-DF2"}, "values": {"highest phonon at Γ without LO–TO splitting": 603, "highest phonon at Γ with LO–TO splitting": 603}}, {"method": "vdW-DF3-opt2", "program": "VASP 6.6.1", "structure_from": "vdW-DF3-opt2", "calculation": "lattice dynamics at Γ", "qualified_as": {"highest phonon at Γ with LO–TO splitting": "the same as without the splitting, since it is a metal in vdW-DF3-opt2"}, "values": {"highest phonon at Γ without LO–TO splitting": 668, "highest phonon at Γ with LO–TO splitting": 668}}], "meta-GGAs": [{"method": "LAK", "program": "VASP 6.6.1", "structure_from": "LAK", "calculation": "lattice dynamics at Γ", "qualified_as": {"highest phonon at Γ with LO–TO splitting": "the same as without the splitting, since it is a metal in LAK"}, "values": {"highest phonon at Γ without LO–TO splitting": 667, "highest phonon at Γ with LO–TO splitting": 667}}, {"method": "MS2", "program": "VASP 6.6.1", "structure_from": "MS2", "calculation": "lattice dynamics at Γ", "qualified_as": {"highest phonon at Γ with LO–TO splitting": "the same as without the splitting, since it is a metal in MS2"}, "values": {"highest phonon at Γ without LO–TO splitting": 685, "highest phonon at Γ with LO–TO splitting": 685}}, {"method": "OFR2", "program": "VASP 6.6.1", "structure_from": "OFR2", "calculation": "lattice dynamics at Γ", "qualified_as": {"highest phonon at Γ with LO–TO splitting": "the same as without the splitting, since it is a metal in OFR2"}, "values": {"highest phonon at Γ without LO–TO splitting": 663, "highest phonon at Γ with LO–TO splitting": 663}}, {"method": "revTPSS", "program": "VASP 6.6.1", "structure_from": "revTPSS", "calculation": "lattice dynamics at Γ", "qualified_as": {"highest phonon at Γ with LO–TO splitting": "the same as without the splitting, since it is a metal in revTPSS"}, "values": {"highest phonon at Γ without LO–TO splitting": 685, "highest phonon at Γ with LO–TO splitting": 685}}, {"method": "r²SCAN", "program": "our DFT code", "structure_from": "r²SCAN", "calculation": "lattice dynamics at Γ", "qualified_as": {"highest phonon at Γ with LO–TO splitting": "the same as without the splitting, since it is a metal in r²SCAN"}, "values": {"highest phonon at Γ without LO–TO splitting": 667, "highest phonon at Γ with LO–TO splitting": 667}, "vCPU_hours": 0.51, "longest_run": "Our DFT code, r²SCAN DFPT Γ-point phonons with their ground state (8 atoms, 1,024 k-points): 1.9 min on 16 vCPUs (AMD EPYC)"}, {"method": "r²SCAN+D3", "program": "our DFT code", "structure_from": "r²SCAN+D3", "calculation": "lattice dynamics at Γ", "qualified_as": {"highest phonon at Γ with LO–TO splitting": "the same as without the splitting, since it is a metal in r²SCAN+D3"}, "values": {"highest phonon at Γ without LO–TO splitting": 675, "highest phonon at Γ with LO–TO splitting": 675}, "vCPU_hours": 0.47, "longest_run": "Our DFT code, r²SCAN+D3 DFPT Γ-point phonons with their ground state (8 atoms, 1,024 k-points): 1.8 min on 16 vCPUs (AMD EPYC)"}, {"method": "r²SCAN+D4", "program": "our DFT code", "structure_from": "r²SCAN+D4", "calculation": "lattice dynamics at Γ", "qualified_as": {"highest phonon at Γ with LO–TO splitting": "the same as without the splitting, since it is a metal in r²SCAN+D4"}, "values": {"highest phonon at Γ without LO–TO splitting": 670, "highest phonon at Γ with LO–TO splitting": 670}, "vCPU_hours": 0.14, "longest_run": "Our DFT code, r²SCAN+D4 finite-difference Γ-point phonons with their ground state (8 atoms, 1,024 k-points): 32 s on 16 vCPUs (AMD EPYC)"}, {"method": "r²SCAN+rVV10", "program": "our DFT code", "structure_from": "r²SCAN+rVV10", "calculation": "lattice dynamics at Γ", "qualified_as": {"highest phonon at Γ with LO–TO splitting": "the same as without the splitting, since it is a metal in r²SCAN+rVV10"}, "values": {"highest phonon at Γ without LO–TO splitting": 673, "highest phonon at Γ with LO–TO splitting": 673}, "vCPU_hours": 0.19, "longest_run": "Our DFT code, r²SCAN+rVV10 finite-difference Γ-point phonons with their ground state (8 atoms, 1,024 k-points): 42 s on 16 vCPUs (AMD EPYC)"}, {"method": "r²SCAN, harmonic", "program": "our DFT code", "structure_from": "r²SCAN", "calculation": "harmonic phonons", "qualified_as": {"highest phonon at Γ with LO–TO splitting": "the same as without the splitting, since it is a metal in r²SCAN"}, "values": {"highest phonon at Γ without LO–TO splitting": 666, "highest phonon at Γ with LO–TO splitting": 666}, "vCPU_hours": 9.0, "longest_run": "Our DFT code, r²SCAN single point (32 atoms, 256 k-points): 2.4 min on 16 vCPUs (AMD EPYC)"}, {"method": "r²SCAN-L", "program": "VASP 6.6.1", "structure_from": "r²SCAN-L", "calculation": "lattice dynamics at Γ", "qualified_as": {"highest phonon at Γ with LO–TO splitting": "the same as without the splitting, since it is a metal in r²SCAN-L"}, "values": {"highest phonon at Γ without LO–TO splitting": 650, "highest phonon at Γ with LO–TO splitting": 650}}, {"method": "SCAN", "program": "VASP 6.6.1", "structure_from": "SCAN", "calculation": "lattice dynamics at Γ", "qualified_as": {"highest phonon at Γ with LO–TO splitting": "the same as without the splitting, since it is a metal in SCAN"}, "values": {"highest phonon at Γ without LO–TO splitting": 672, "highest phonon at Γ with LO–TO splitting": 672}}], "hybrid functionals": [{"method": "B3LYP", "program": "our DFT code", "structure_from": "B3LYP", "calculation": "lattice dynamics at Γ", "qualified_as": {"highest phonon at Γ with LO–TO splitting": "the same as without the splitting, since it is a metal in B3LYP"}, "caution": "Some of these results are doubtful; see the notes after them.", "values": {"highest phonon at Γ without LO–TO splitting": 653, "highest phonon at Γ with LO–TO splitting": 653}, "vCPU_hours": 53, "longest_run": "Our DFT code, B3LYP finite-difference Γ-point phonons with their ground state (8 atoms, 1,024 k-points): 99 min on 32 vCPUs (Intel Xeon)", "notes_on_the_results": {"notes": ["The forces are far from proportional to the displacements, so these frequencies are rough."]}}, {"method": "HSE06", "program": "our DFT code", "structure_from": "HSE06", "calculation": "lattice dynamics at Γ", "qualified_as": {"highest phonon at Γ with LO–TO splitting": "the same as without the splitting, since it is a metal in HSE06"}, "values": {"highest phonon at Γ without LO–TO splitting": 691, "highest phonon at Γ with LO–TO splitting": 691}, "vCPU_hours": 7.1, "longest_run": "Our DFT code, HSE06 finite-difference Γ-point phonons with their ground state (8 atoms, 1,024 k-points): 13 min on 32 vCPUs (AMD EPYC)"}, {"method": "HSE06+D3", "program": "our DFT code", "structure_from": "HSE06+D3", "calculation": "lattice dynamics at Γ", "qualified_as": {"highest phonon at Γ with LO–TO splitting": "the same as without the splitting, since it is a metal in HSE06+D3"}, "values": {"highest phonon at Γ without LO–TO splitting": 717, "highest phonon at Γ with LO–TO splitting": 717}, "vCPU_hours": 6.1, "longest_run": "Our DFT code, HSE06+D3 finite-difference Γ-point phonons with their ground state (8 atoms, 1,024 k-points): 11 min on 32 vCPUs (AMD EPYC)"}, {"method": "HSEsol", "program": "our DFT code", "structure_from": "HSEsol", "calculation": "lattice dynamics at Γ", "qualified_as": {"highest phonon at Γ with LO–TO splitting": "the same as without the splitting, since it is a metal in HSEsol"}, "values": {"highest phonon at Γ without LO–TO splitting": 705, "highest phonon at Γ with LO–TO splitting": 705}, "vCPU_hours": 17, "longest_run": "Our DFT code, HSEsol finite-difference Γ-point phonons with their ground state (8 atoms, 1,024 k-points): 32 min on 32 vCPUs (Intel Xeon)"}, {"method": "PBE0", "program": "our DFT code", "structure_from": "PBE0", "calculation": "lattice dynamics at Γ", "qualified_as": {"highest phonon at Γ with LO–TO splitting": "the same as without the splitting, since it is a metal in PBE0"}, "caution": "Some of these results are doubtful; see the notes after them.", "values": {"highest phonon at Γ without LO–TO splitting": 695, "highest phonon at Γ with LO–TO splitting": 695}, "vCPU_hours": 107, "longest_run": "Our DFT code, PBE0 finite-difference Γ-point phonons with their ground state (8 atoms, 1,024 k-points): 3.4 h on 32 vCPUs (Intel Xeon)", "notes_on_the_results": {"notes": ["An imaginary frequency means that in PBE0 the crystal would distort along that vibration.", "The forces are far from proportional to the displacements, so these frequencies are rough."]}}, {"method": "r²SCAN0", "program": "our DFT code", "structure_from": "r²SCAN0", "calculation": "lattice dynamics at Γ", "qualified_as": {"highest phonon at Γ with LO–TO splitting": "the same as without the splitting, since it is a metal in r²SCAN0"}, "values": {"highest phonon at Γ without LO–TO splitting": 695, "highest phonon at Γ with LO–TO splitting": 695}, "vCPU_hours": 8.8, "longest_run": "Our DFT code, r²SCAN0 finite-difference Γ-point phonons with their ground state (8 atoms, 1,024 k-points): 17 min on 32 vCPUs (AMD EPYC)"}, {"method": "r²SCANh", "program": "our DFT code", "structure_from": "r²SCANh", "calculation": "lattice dynamics at Γ", "qualified_as": {"highest phonon at Γ with LO–TO splitting": "the same as without the splitting, since it is a metal in r²SCANh"}, "values": {"highest phonon at Γ without LO–TO splitting": 680, "highest phonon at Γ with LO–TO splitting": 680}, "vCPU_hours": 7.9, "longest_run": "Our DFT code, r²SCANh finite-difference Γ-point phonons with their ground state (8 atoms, 1,024 k-points): 15 min on 32 vCPUs (AMD EPYC)"}]}, "without_a_value": [{"methods": ["the dielectric response, on r²SCAN in our DFT code"], "why": "Our set-up doesn't run it: A permittivity needs an insulator, and this crystal has no gap, or almost none. That goes by its ground state in r²SCAN, and not by the real crystal."}, {"methods": ["the dielectric response, on HSE06 in our DFT code"], "why": "Our set-up doesn't run it: A permittivity needs an insulator, and this crystal has no gap, or almost none. That goes by its ground state in HSE06, and not by the real crystal."}, {"methods": ["the dielectric response, on HSE06+D3 in our DFT code"], "why": "Our set-up doesn't run it: A permittivity needs an insulator, and this crystal has no gap, or almost none. That goes by its ground state in HSE06+D3, and not by the real crystal."}, {"methods": ["the dielectric response, on HSEsol in our DFT code"], "why": "Our set-up doesn't run it: A permittivity needs an insulator, and this crystal has no gap, or almost none. That goes by its ground state in HSEsol, and not by the real crystal."}, {"methods": ["the dielectric response, on PBE0 in our DFT code"], "why": "Our set-up doesn't run it: A permittivity needs an insulator, and this crystal has no gap, or almost none. That goes by its ground state in PBE0, and not by the real crystal."}, {"methods": ["the dielectric response, on B3LYP in our DFT code"], "why": "Our set-up doesn't run it: A permittivity needs an insulator, and this crystal has no gap, or almost none. That goes by its ground state in B3LYP, and not by the real crystal."}, {"methods": ["the dielectric response, on r²SCANh in our DFT code"], "why": "Our set-up doesn't run it: A permittivity needs an insulator, and this crystal has no gap, or almost none. That goes by its ground state in r²SCANh, and not by the real crystal."}, {"methods": ["the dielectric response, on r²SCAN0 in our DFT code"], "why": "Our set-up doesn't run it: A permittivity needs an insulator, and this crystal has no gap, or almost none. That goes by its ground state in r²SCAN0, and not by the real crystal."}, {"methods": ["the dielectric response, on LDA in our DFT code"], "why": "Our set-up doesn't run it: A permittivity needs an insulator, and this crystal has no gap, or almost none. That goes by its ground state in LDA, and not by the real crystal."}, {"methods": ["the dielectric response, on PBEsol in our DFT code"], "why": "Our set-up doesn't run it: A permittivity needs an insulator, and this crystal has no gap, or almost none. That goes by its ground state in PBEsol, and not by the real crystal."}, {"methods": ["the dielectric response, on RPBE in our DFT code"], "why": "Our set-up doesn't run it: A permittivity needs an insulator, and this crystal has no gap, or almost none. That goes by its ground state in RPBE, and not by the real crystal."}, {"methods": ["the dielectric response, on revPBE in our DFT code"], "why": "Our set-up doesn't run it: A permittivity needs an insulator, and this crystal has no gap, or almost none. That goes by its ground state in revPBE, and not by the real crystal."}, {"methods": ["the dielectric response, on BLYP in our DFT code"], "why": "Our set-up doesn't run it: A permittivity needs an insulator, and this crystal has no gap, or almost none. That goes by its ground state in BLYP, and not by the real crystal."}, {"methods": ["the dielectric response, on revPBE+D3 in our DFT code"], "why": "Our set-up doesn't run it: A permittivity needs an insulator, and this crystal has no gap, or almost none. That goes by its ground state in revPBE+D3, and not by the real crystal."}, {"methods": ["the dielectric response, on r²SCAN+rVV10 in our DFT code"], "why": "Our set-up doesn't run it: A permittivity needs an insulator, and this crystal has no gap, or almost none. That goes by its ground state in r²SCAN+rVV10, and not by the real crystal."}, {"methods": ["the dielectric response, on r²SCAN+D3 in our DFT code"], "why": "Our set-up doesn't run it: A permittivity needs an insulator, and this crystal has no gap, or almost none. That goes by its ground state in r²SCAN+D3, and not by the real crystal."}, {"methods": ["the dielectric response, on r²SCAN+D4 in our DFT code"], "why": "Our set-up doesn't run it: A permittivity needs an insulator, and this crystal has no gap, or almost none. That goes by its ground state in r²SCAN+D4, and not by the real crystal."}, {"methods": ["the dielectric response, on PBE in our DFT code"], "why": "Our set-up doesn't run it: A permittivity needs an insulator, and this crystal has no gap, or almost none. That goes by its ground state in PBE, and not by the real crystal."}, {"methods": ["the dielectric response, on PBE+D3 in our DFT code"], "why": "Our set-up doesn't run it: A permittivity needs an insulator, and this crystal has no gap, or almost none. That goes by its ground state in PBE+D3, and not by the real crystal."}]}